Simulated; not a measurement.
{"subject": "A step of wet etching: the Ge–O bond of Ge(OH)₃–OH, attacked in water by HCl, with 3 further water molecules", "context": "The molecule can be a dissolved product of etching. The etchant is met in hydrochloric acid and the SC-2 clean. Clusters and etchants are crossed systematically, so this needn't be a workable etch, and one step's rate isn't a film's etch rate.", "cluster_smiles": "[OH][Ge:1]([OH])([OH])[OH:2]", "etchant_smiles": "[ClH:3]", "numbered_atoms": "1 is the centre, 2 leaves it, and 3 or an atom like it attacks. Protons on N, O, S and halogens are free to move, so the names are of the starting forms.", "total_charge": 0, "method": {"search": "A learned potential (OrbMol-v2), with a correction for the solvent that we fitted to DFT, searched at random for the complexes, intermediates and saddles, with protons passing directly or by way of the other molecules. It kept only paths on which the named etchant breaks the named bond, though a water may bind the centre too, and which leave the cluster's other bonds whole. So an attack by another of the molecules, on another bond or on a capping group may be faster. Most of that search ran on a quicker network that we taught to copy the potential, which then refined the lowest. All structures are closed shells, so no path by way of radicals, or of the solid's own electrons and holes, was searched.", "structures_and_vibrations": "B3LYP-D4 in PySCF, in a C-PCM continuum of water with SMD's radii (but at least 2 Å for metals), then converged the lowest candidates, followed each saddle downhill to both its ends by relaxations in short steps, and gave the vibrations, by differences of its forces. Its basis is def2-SVP on H to F, and def2-TZVP on heavier atoms without the main groups' f functions, with diffuse functions on N, chalcogens and halogens. Every structure, vibration and energy here is from DFT or beyond. ", "energies": "Final energies are single points by PySCF, in the def2-TZVPD basis with density fitting, in SMD's continuum of water at 25 °C, with SMD18's radii for Br and I and at least 2 Å for each metal. Elements past Kr have def2's scalar-relativistic core potentials, and there is no other relativity, no spin–orbit coupling and no counterpoise correction. The second continuum is C-PCM, with 1.2 times the van der Waals radii (1.32 Å for H, and at least 2.4 Å for metals) and no surface tensions. The values in a vacuum are on the same structures. There most ions with two or more negative charges don't bind their last electrons, which only the basis holds in. CCSD(T) is a composite estimate of its basis limit in a vacuum, with ωB97M-V's solvation energy added: Hartree–Fock in quadruple zeta, MP2's correlation extrapolated from triple and quadruple zeta (both by PySCF), and Psi4's DLPNO-CCSD(T) less its local MP2 in triple zeta, with its normal cut-offs, but for a tight one on pairs and looser ones on triples. The bases are jun-cc-pV(n+d)Z for H, B to F and Al to Cl, cc-pwCVnZ for the d block, and aug-cc-pwCVnZ less its highest diffuse shell for the heavier p block, with core potentials from Cu on. The d block's outer cores and the heavier p block's d shells are correlated, and other cores are frozen. On 14 small reactions of ours, the local approximation was 0.014 eV (0.6% of their mean size) from canonical CCSD(T) on average, and at most 0.04 eV (3%), and bound every complex a little too weakly.", "charges_and_bond_orders": "Charges, Wiberg's bond orders (both in intrinsic atomic orbitals) and frontier levels are ωB97M-V's in SMD. Atoms are numbered by their lines in that point's own structure, and angles are in degrees.", "free_energies": "A free energy adds to each method's energy the zero-point and thermal terms of a rigid rotor and harmonic oscillator, with Grimme's free-rotor entropy for soft modes, at 1 mol/L. Each state is the lowest arrangement that was found for it, with no symmetry number or entropy of conformers, so values are for one bond. Changes of conformer and of hydrogen bonds, the moves of protons away from an intermediate's centre or within the reactants' and products' complexes, and a metal's uptake of water are all taken to be fast.", "barriers_and_rates": "The barrier is the largest rise in free energy along the path, from the separate reactants, their complex, or any intermediate that is reached before that rise's top. B3LYP-D4, with estimated thermal terms, judges which minima off the path are so reached. But where such a minimum seemed deep enough to raise the barrier, and its way in lay within about 30 kJ/mol of that top, ωB97M-V at 25 °C settles it for all methods. Every method's barrier is along the path that is lowest by ωB97M-V, which needn't be its own lowest. Rates are Eyring's, with no tunnelling or recrossing. The continuum is that of pure water at 25 °C at every temperature, which is a rough stand-in for a hot or concentrated bath, and its own entropy is counted in the energy. Bringing molecules together costs a gas's entropy here, so a barrier from the separate reactants probably grows too fast with temperature, by roughly 15 kJ/mol in 100 K, and these rates give no reliable activation energy."}, "known_errors": "These calculations missed their check against measurements, in every method. On 31 measured rates of molecules in water, ωB97M-V's barriers are 13 kJ/mol (17%) off on average, which is over a hundredfold in rate. It orders 49 of 53 clearly different pairs of molecules' rates rightly, but its differences are about as far off as the measured ones are large. Against 19 etch rates of Si, Ge and their compounds, each taken as one site's barrier, it's 27 kJ/mol (30%) off, and orders only 16 of 21 clear pairs rightly, so it doesn't predict selectivities. Its 22 activation energies are 30 kJ/mol (51%) too low on average. No molecule tested an oxidation, fluoride's attack on Si, or any bond of Si or Ge but Si–O, and nothing tested HfO₂, ZrO₂, a low-k film or any III–V compound but AlN. In our own tests, three new searches in place of the one, with an earlier and less thorough way of following them up, moved 102 barriers by 4 kJ/mol (6%) on average, 13 of them by over 10, and by at most 26. Converging and vibrating the structures again in a triple-zeta basis on every atom moved 21 smaller cases' barriers by 1.2 kJ/mol (1.4%) on average, and by at most 4. The forces leave out the grid's response. Adding it, on a finer grid, moved 34 structures' free energies by 0.3 kJ/mol on average (0.4% of a typical barrier), and by at most 3.", "separate_reactants": {"about": "The zero of every level is the cluster alone at 1 mol/L, and the etchant together with its waters at 1 mol/L, each in the continuum. That leaves out the coming together of Cl⁻ and H₃O⁺ from a dilute bath, whose free energy is +22 kJ/mol by ωB97M-V at 1 mol/L, from three waters round each.", "cluster": {"centre": "Ge2", "centre's_charge": 1.8, "centre's_neighbours": [{"atoms": "Ge2–O5", "group": "OH, which leaves", "length_ang": 1.774, "bond_order": 0.78, "charge": -0.87, "hydrogen_bonds_accepted": 0}, {"atoms": "Ge2–O1", "group": "OH", "length_ang": 1.774, "bond_order": 0.78, "charge": -0.87, "hydrogen_bonds_accepted": 0, "angle_from_the_leaving_atom": 101}, {"atoms": "Ge2–O3", "group": "OH", "length_ang": 1.774, "bond_order": 0.78, "charge": -0.87, "hydrogen_bonds_accepted": 0, "angle_from_the_leaving_atom": 114}, {"atoms": "Ge2–O4", "group": "OH", "length_ang": 1.774, "bond_order": 0.78, "charge": -0.87, "hydrogen_bonds_accepted": 0, "angle_from_the_leaving_atom": 114}], "highest_filled_eV": -11.52, "lowest_empty_eV": 0.446}, "etchant_with_its_waters": {"molecules": "Cl⁻ + H₃O⁺ + 2 H₂O", "highest_filled_eV": -9.665}}, "mechanism": "associative: the centre takes a new group, and the bond breaks afterwards", "lowest_path_found": [{"point": "the reactants' complex", "molecules": "GeH₄O₄ + Cl⁻ + H₃O⁺ + 2 H₂O", "free_energy_at_25_C_kJ_per_mol": {"ωB97M-V": 11.1, "PBE0-D3(BJ)": 6.5, "r²SCAN-D4": 7.7, "LC-ωPBE-D3(BJ)": 13.2, "ωB97M-V in C-PCM": 15.0}, "energy_without_thermal_terms_by_ωB97M-V_kJ_per_mol": -50.3, "centre": "Ge2", "centre's_charge": 1.8, "centre's_neighbours": [{"atoms": "Ge2–O5", "group": "OH, which leaves", "length_ang": 1.804, "bond_order": 0.69, "charge": -0.83, "hydrogen_bonds_accepted": 1}, {"atoms": "Ge2–O1", "group": "OH", "length_ang": 1.767, "bond_order": 0.8, "charge": -0.86, "hydrogen_bonds_accepted": 0, "angle_from_the_leaving_atom": 111}, {"atoms": "Ge2–O3", "group": "OH", "length_ang": 1.764, "bond_order": 0.8, "charge": -0.88, "hydrogen_bonds_accepted": 0, "angle_from_the_leaving_atom": 112}, {"atoms": "Ge2–O4", "group": "OH", "length_ang": 1.764, "bond_order": 0.8, "charge": -0.89, "hydrogen_bonds_accepted": 0, "angle_from_the_leaving_atom": 105}]}, {"point": "saddle 1", "what": "Between the two ends of its descents, Ge2–Cl6 forms.", "unstable_mode_per_cm": "72i", "that_mode_mostly_changes": ["Ge2–Cl6"], "free_energy_at_25_C_kJ_per_mol": {"ωB97M-V": 25.0, "PBE0-D3(BJ)": 25.1, "r²SCAN-D4": 22.5, "LC-ωPBE-D3(BJ)": 31.2, "ωB97M-V in C-PCM": 20.2}, "energy_without_thermal_terms_by_ωB97M-V_kJ_per_mol": -40.8, "centre": "Ge2", "centre's_charge": 1.7, "centre's_neighbours": [{"atoms": "Ge2–O5", "group": "OH, which leaves", "length_ang": 1.781, "bond_order": 0.78, "charge": -0.86, "hydrogen_bonds_accepted": 0}, {"atoms": "Ge2–O1", "group": "OH", "length_ang": 1.805, "bond_order": 0.69, "charge": -0.85, "hydrogen_bonds_accepted": 1, "angle_from_the_leaving_atom": 100}, {"atoms": "Ge2–O3", "group": "OH", "length_ang": 1.797, "bond_order": 0.72, "charge": -0.84, "hydrogen_bonds_accepted": 1, "angle_from_the_leaving_atom": 119}, {"atoms": "Ge2–O4", "group": "OH", "length_ang": 1.801, "bond_order": 0.71, "charge": -0.82, "hydrogen_bonds_accepted": 1, "angle_from_the_leaving_atom": 119}, {"atoms": "Ge2–Cl6", "group": "Cl", "length_ang": 2.773, "bond_order": 0.27, "charge": -0.72, "hydrogen_bonds_accepted": 0, "angle_from_the_leaving_atom": 82}]}, {"point": "intermediate 1", "what": "an adduct", "molecules": "GeH₄O₄Cl⁻ + H₃O⁺ + 2 H₂O", "free_energy_at_25_C_kJ_per_mol": {"ωB97M-V": 19.1, "PBE0-D3(BJ)": 17.7, "r²SCAN-D4": 13.4, "LC-ωPBE-D3(BJ)": 24.1, "ωB97M-V in C-PCM": 11.4}, "energy_without_thermal_terms_by_ωB97M-V_kJ_per_mol": -45.3, "centre": "Ge2", "centre's_charge": 1.64, "centre's_neighbours": [{"atoms": "Ge2–O5", "group": "OH, which leaves", "length_ang": 1.805, "bond_order": 0.71, "charge": -0.83, "hydrogen_bonds_accepted": 1}, {"atoms": "Ge2–O1", "group": "OH", "length_ang": 1.809, "bond_order": 0.7, "charge": -0.84, "hydrogen_bonds_accepted": 1, "angle_from_the_leaving_atom": 119}, {"atoms": "Ge2–O3", "group": "OH", "length_ang": 1.796, "bond_order": 0.75, "charge": -0.87, "hydrogen_bonds_accepted": 0, "angle_from_the_leaving_atom": 122}, {"atoms": "Ge2–O4", "group": "OH", "length_ang": 1.855, "bond_order": 0.6, "charge": -0.83, "hydrogen_bonds_accepted": 1, "angle_from_the_leaving_atom": 90}, {"atoms": "Ge2–Cl6", "group": "Cl", "length_ang": 2.492, "bond_order": 0.47, "charge": -0.6, "hydrogen_bonds_accepted": 0, "angle_from_the_leaving_atom": 87}]}, {"point": "saddle 2", "what": "Between the two ends of its descents, H13 moves from O9 to O5.", "unstable_mode_per_cm": "559i", "that_mode_mostly_changes": ["O9–H13", "O5–H13"], "free_energy_at_25_C_kJ_per_mol": {"ωB97M-V": 13.6, "PBE0-D3(BJ)": 12.0, "r²SCAN-D4": 7.0, "LC-ωPBE-D3(BJ)": 17.3, "ωB97M-V in C-PCM": 4.4}, "energy_without_thermal_terms_by_ωB97M-V_kJ_per_mol": -43.8, "note": "By ωB97M-V, with the thermal terms, it lies under a neighbouring minimum, and so is no barrier from that side.", "centre": "Ge2", "centre's_charge": 1.63, "centre's_neighbours": [{"atoms": "Ge2–O5", "group": "OH₂, which leaves", "length_ang": 1.911, "bond_order": 0.51, "charge": -0.76, "hydrogen_bonds_accepted": 0}, {"atoms": "Ge2–O1", "group": "OH", "length_ang": 1.806, "bond_order": 0.71, "charge": -0.84, "hydrogen_bonds_accepted": 1, "angle_from_the_leaving_atom": 91}, {"atoms": "Ge2–O3", "group": "OH", "length_ang": 1.802, "bond_order": 0.71, "charge": -0.83, "hydrogen_bonds_accepted": 1, "angle_from_the_leaving_atom": 88}, {"atoms": "Ge2–O4", "group": "OH", "length_ang": 1.794, "bond_order": 0.75, "charge": -0.87, "hydrogen_bonds_accepted": 0, "angle_from_the_leaving_atom": 89}, {"atoms": "Ge2–Cl6", "group": "Cl", "length_ang": 2.4, "bond_order": 0.56, "charge": -0.55, "hydrogen_bonds_accepted": 0, "angle_from_the_leaving_atom": 178}], "other_changing_bonds": [{"atoms": "O5–H13", "length_ang": 1.204, "bond_order": 0.42}, {"atoms": "O9–H13", "length_ang": 1.213, "bond_order": 0.42}]}, {"point": "intermediate 2", "what": "an adduct", "molecules": "GeH₅O₄Cl + 3 H₂O", "free_energy_at_25_C_kJ_per_mol": {"ωB97M-V": 3.6, "PBE0-D3(BJ)": 8.2, "r²SCAN-D4": 5.1, "LC-ωPBE-D3(BJ)": 9.1, "ωB97M-V in C-PCM": -5.1}, "energy_without_thermal_terms_by_ωB97M-V_kJ_per_mol": -51.9, "note": "It's the same molecule as intermediate 3, but for its conformer and any protons away from the centre, with a like group named as the one that leaves. So no saddle need be crossed between them.", "centre": "Ge2", "centre's_charge": 1.62, "centre's_neighbours": [{"atoms": "Ge2–O5", "group": "OH₂, which leaves", "length_ang": 1.96, "bond_order": 0.44, "charge": -0.7, "hydrogen_bonds_accepted": 0}, {"atoms": "Ge2–O1", "group": "OH", "length_ang": 1.806, "bond_order": 0.71, "charge": -0.84, "hydrogen_bonds_accepted": 1, "angle_from_the_leaving_atom": 89}, {"atoms": "Ge2–O3", "group": "OH", "length_ang": 1.791, "bond_order": 0.75, "charge": -0.87, "hydrogen_bonds_accepted": 0, "angle_from_the_leaving_atom": 86}, {"atoms": "Ge2–O4", "group": "OH", "length_ang": 1.792, "bond_order": 0.75, "charge": -0.87, "hydrogen_bonds_accepted": 0, "angle_from_the_leaving_atom": 86}, {"atoms": "Ge2–Cl6", "group": "Cl", "length_ang": 2.36, "bond_order": 0.6, "charge": -0.52, "hydrogen_bonds_accepted": 0, "angle_from_the_leaving_atom": 178}]}, {"point": "saddle 3", "what": "Between the two ends of its descents, Ge2–O5 breaks.", "unstable_mode_per_cm": "58i", "that_mode_mostly_changes": ["Ge2–O5"], "free_energy_at_25_C_kJ_per_mol": {"ωB97M-V": 18.4, "PBE0-D3(BJ)": 23.8, "r²SCAN-D4": 24.7, "LC-ωPBE-D3(BJ)": 24.9, "ωB97M-V in C-PCM": 8.0}, "energy_without_thermal_terms_by_ωB97M-V_kJ_per_mol": -35.5, "centre": "Ge2", "centre's_charge": 1.61, "centre's_neighbours": [{"atoms": "Ge2–O5", "group": "OH₂, which leaves", "length_ang": 2.66, "bond_order": 0.11, "charge": -0.77, "hydrogen_bonds_accepted": 0}, {"atoms": "Ge2–O1", "group": "OH", "length_ang": 1.777, "bond_order": 0.78, "charge": -0.87, "hydrogen_bonds_accepted": 0, "angle_from_the_leaving_atom": 73}, {"atoms": "Ge2–O3", "group": "OH", "length_ang": 1.761, "bond_order": 0.82, "charge": -0.88, "hydrogen_bonds_accepted": 0, "angle_from_the_leaving_atom": 84}, {"atoms": "Ge2–O4", "group": "OH", "length_ang": 1.79, "bond_order": 0.73, "charge": -0.83, "hydrogen_bonds_accepted": 1, "angle_from_the_leaving_atom": 76}, {"atoms": "Ge2–Cl6", "group": "Cl", "length_ang": 2.189, "bond_order": 0.82, "charge": -0.38, "hydrogen_bonds_accepted": 0, "angle_from_the_leaving_atom": 173}]}, {"point": "the products' complex", "molecules": "GeH₃O₃Cl + 4 H₂O", "free_energy_at_25_C_kJ_per_mol": {"ωB97M-V": 4.0, "PBE0-D3(BJ)": 2.7, "r²SCAN-D4": 7.0, "LC-ωPBE-D3(BJ)": 6.5, "ωB97M-V in C-PCM": -0.7}, "energy_without_thermal_terms_by_ωB97M-V_kJ_per_mol": -48.6, "centre": "Ge2", "centre's_charge": 1.62, "centre's_neighbours": [{"atoms": "Ge2–O5", "group": "OH₂, which leaves", "length_ang": 3.778, "bond_order": 0, "charge": -0.79, "hydrogen_bonds_accepted": 1}, {"atoms": "Ge2–O1", "group": "OH", "length_ang": 1.762, "bond_order": 0.81, "charge": -0.87, "hydrogen_bonds_accepted": 0}, {"atoms": "Ge2–O3", "group": "OH", "length_ang": 1.774, "bond_order": 0.77, "charge": -0.86, "hydrogen_bonds_accepted": 1}, {"atoms": "Ge2–O4", "group": "OH", "length_ang": 1.753, "bond_order": 0.84, "charge": -0.88, "hydrogen_bonds_accepted": 0}, {"atoms": "Ge2–Cl6", "group": "Cl", "length_ang": 2.187, "bond_order": 0.8, "charge": -0.38, "hydrogen_bonds_accepted": 0}]}], "barrier": {"at_25_C_kJ_per_mol": {"ωB97M-V": 25.0, "PBE0-D3(BJ)": 25.1, "r²SCAN-D4": 24.7, "LC-ωPBE-D3(BJ)": 31.2, "ωB97M-V in C-PCM": 20.2}, "range_over_the_methods_kJ_per_mol": 11.0, "that_range_as_percent_of_ωB97M-V's_barrier": 44, "by_ωB97M-V_it_runs": "from the separate reactants to saddle 1", "its_parts_by_ωB97M-V_kJ_per_mol": {"energy_in_a_vacuum": -117.3, "the_continuum": 76.5, "zero_point_energy": 12.8, "thermal_enthalpy": -1.5, "minus_T_times_entropy": 54.6}, "the_same_rise_by_the_structures'_B3LYP-D4_kJ_per_mol": 21.2}, "rates": [{"celsius": 25, "barrier_by_ωB97M-V_kJ_per_mol": 25.0, "log10_of_the_rate_per_second_with_1_mol_per_L_of_etchant_with_its_parts_together": {"ωB97M-V": 8.4, "PBE0-D3(BJ)": 8.4, "r²SCAN-D4": 8.5, "LC-ωPBE-D3(BJ)": 7.3, "ωB97M-V in C-PCM": 9.3}}, {"celsius": 80, "barrier_by_ωB97M-V_kJ_per_mol": 35.6, "log10_of_the_rate_per_second_with_1_mol_per_L_of_etchant_with_its_parts_together": {"ωB97M-V": 7.6, "PBE0-D3(BJ)": 7.6, "r²SCAN-D4": 7.9, "LC-ωPBE-D3(BJ)": 6.7, "ωB97M-V in C-PCM": 8.3}}], "another_path": {"mechanism": "associative: the centre takes a new group, and the bond breaks afterwards", "points": ["the reactants' complex", {"point": "saddle 4", "what": "Between the two ends of its descents, Ge2–Cl6 forms and H14 moves from O7 to O5.", "unstable_mode_per_cm": "82i", "that_mode_mostly_changes": ["Ge2–Cl6"], "free_energy_at_25_C_kJ_per_mol": {"ωB97M-V": 26.5, "PBE0-D3(BJ)": 27.4, "r²SCAN-D4": 24.7, "LC-ωPBE-D3(BJ)": 30.7, "ωB97M-V in C-PCM": 21.2}, "energy_without_thermal_terms_by_ωB97M-V_kJ_per_mol": -26.8, "centre": "Ge2", "centre's_charge": 1.71, "centre's_neighbours": [{"atoms": "Ge2–O5", "group": "OH, which leaves", "length_ang": 1.808, "bond_order": 0.67, "charge": -0.81, "hydrogen_bonds_accepted": 1}, {"atoms": "Ge2–O1", "group": "OH", "length_ang": 1.797, "bond_order": 0.71, "charge": -0.84, "hydrogen_bonds_accepted": 1, "angle_from_the_leaving_atom": 101}, {"atoms": "Ge2–O3", "group": "OH", "length_ang": 1.78, "bond_order": 0.77, "charge": -0.87, "hydrogen_bonds_accepted": 0, "angle_from_the_leaving_atom": 97}, {"atoms": "Ge2–O4", "group": "OH", "length_ang": 1.781, "bond_order": 0.77, "charge": -0.87, "hydrogen_bonds_accepted": 0, "angle_from_the_leaving_atom": 100}, {"atoms": "Ge2–Cl6", "group": "Cl", "length_ang": 2.837, "bond_order": 0.24, "charge": -0.75, "hydrogen_bonds_accepted": 0, "angle_from_the_leaving_atom": 179}], "other_changing_bonds": [{"atoms": "O5–H14", "length_ang": 1.407, "bond_order": 0.26}, {"atoms": "O7–H14", "length_ang": 1.072, "bond_order": 0.57}]}, "intermediate 2", "saddle 3", "the products' complex"], "barrier_at_25_C_kJ_per_mol": {"ωB97M-V": 26.5, "PBE0-D3(BJ)": 27.4, "r²SCAN-D4": 24.7, "LC-ωPBE-D3(BJ)": 30.7, "ωB97M-V in C-PCM": 21.2}}, "other_minima": [{"point": "intermediate 3", "what": "an adduct", "molecules": "GeH₅O₄Cl + 3 H₂O", "free_energy_at_25_C_kJ_per_mol": {"ωB97M-V": 2.9, "PBE0-D3(BJ)": 7.6, "r²SCAN-D4": 4.5, "LC-ωPBE-D3(BJ)": 8.6, "ωB97M-V in C-PCM": -5.8}, "energy_without_thermal_terms_by_ωB97M-V_kJ_per_mol": -51.9, "note": "It's the same molecule as intermediate 2, but for its conformer and any protons away from the centre, with a like group named as the one that leaves. So no saddle need be crossed between them.", "centre": "Ge2", "centre's_charge": 1.62, "centre's_neighbours": [{"atoms": "Ge2–O5", "group": "OH, which leaves", "length_ang": 1.791, "bond_order": 0.75, "charge": -0.87, "hydrogen_bonds_accepted": 0}, {"atoms": "Ge2–O1", "group": "OH", "length_ang": 1.792, "bond_order": 0.75, "charge": -0.87, "hydrogen_bonds_accepted": 0, "angle_from_the_leaving_atom": 122}, {"atoms": "Ge2–O3", "group": "OH", "length_ang": 1.806, "bond_order": 0.71, "charge": -0.84, "hydrogen_bonds_accepted": 1, "angle_from_the_leaving_atom": 119}, {"atoms": "Ge2–O4", "group": "OH₂", "length_ang": 1.961, "bond_order": 0.44, "charge": -0.7, "hydrogen_bonds_accepted": 0, "angle_from_the_leaving_atom": 86}, {"atoms": "Ge2–Cl6", "group": "Cl", "length_ang": 2.36, "bond_order": 0.6, "charge": -0.52, "hydrogen_bonds_accepted": 0, "angle_from_the_leaving_atom": 93}], "imaginary_modes_counted_as_real_per_cm": ["48i"]}], "net_reaction": {"about": "That bond's reaction with the neutral reagent, between separate molecules in the continuum with no explicit water, each at 1 mol/L but for water, which is pure. Against eight measured equilibria, ωB97M-V's net reactions are 28 kJ/mol (109%) too favourable for the four in which HF replaces a borate's OH, and 6 (47%) off on average for the rest.", "smiles": "Cl + [OH][Ge]([OH])([OH])[OH] >> O + [OH][Ge]([OH])([OH])[Cl]", "free_energy_at_25_C_kJ_per_mol": {"ωB97M-V": -26.3, "PBE0-D3(BJ)": -31.4, "r²SCAN-D4": -27.3, "LC-ωPBE-D3(BJ)": -24.9, "CCSD(T)": -25.0, "ωB97M-V in C-PCM": -21.9}, "energy_without_thermal_terms_by_ωB97M-V_kJ_per_mol": -39.6}, "other_saddles_or_held_points": {"about": "These are the structures' own B3LYP-D4 energies, with no thermal terms, above the reactants' complex. None is on the paths above.", "list": [{"between": ["intermediate 3", "intermediate 1"], "is_a_saddle": true, "energy_kJ_per_mol": 14.3, "changing_bonds_ang": ["O–H 1.21", "O–H 1.21"]}, {"between": ["the reactants' complex", "intermediate 3"], "is_a_saddle": true, "energy_kJ_per_mol": 31.9, "changing_bonds_ang": ["Ge–Cl 2.84", "O–H 1.41", "O–H 1.07"]}, {"between": ["the products' complex", "intermediate 1"], "is_a_saddle": true, "energy_kJ_per_mol": 48.9, "changing_bonds_ang": ["Ge–O 1.92", "O–H 1.52", "O–H 1.04", "O–H 1.18", "O–H 1.25"]}]}, "starts_in_the_search": 10493, "series": ["Ge(OH)₃ bound to a bridge or a halogen, in which what changes is the group that leaves", "Ge(OH)₃–OH with each etchant"], "structures_ang": {"the separate cluster": ["O -1.188 -0.665 1.137", "Ge -0.001 0.001 0.000", "O -0.141 1.752 -0.248", "O -0.185 -0.582 -1.666", "O 1.512 -0.502 0.778", "H -2.104 -0.480 0.869", "H -0.057 2.251 0.581", "H -0.133 -1.550 -1.727", "H 2.297 -0.224 0.277"], "the reactants' complex": ["O 0.346 0.618 3.689", "Ge 0.027 0.339 1.973", "O 0.515 1.856 1.217", "O -1.658 -0.122 1.725", "O 0.989 -1.056 1.353", "Cl -0.493 2.303 -1.710", "O -1.934 -0.349 -1.013", "O 1.520 0.070 -2.527", "O 0.304 -1.645 -1.098", "H 0.232 -0.181 4.229", "H 0.189 1.962 0.287", "H -1.869 -0.233 0.766", "H 1.949 -0.928 1.447", "H -1.628 0.540 -1.332", "H -0.636 -1.251 -1.115", "H -2.726 -0.576 -1.526", "H 0.972 0.868 -2.318", "H 2.412 0.278 -2.206", "H 0.863 -1.000 -1.691", "H 0.626 -1.495 -0.148"], "saddle 1": ["O -0.828 -1.425 -0.825", "Ge -1.471 0.103 -0.111", "O -0.730 1.302 -1.225", "O -0.660 -0.100 1.484", "O -3.220 -0.207 -0.237", "Cl -2.372 2.420 1.117", "O 1.930 -0.287 1.075", "O 2.017 1.393 -0.841", "O 1.625 -2.413 -0.279", "H -1.131 -1.570 -1.735", "H -1.051 2.187 -0.975", "H -0.922 0.646 2.055", "H 0.695 -2.163 -0.523", "H -3.699 0.556 0.132", "H 0.969 -0.180 1.370", "H 2.049 0.428 0.337", "H 1.052 1.437 -1.053", "H 2.271 2.295 -0.591", "H 1.922 -1.196 0.577", "H 1.552 -3.226 0.246"], "intermediate 1": ["O -1.548 -0.861 0.533", "Ge -0.166 -0.224 1.512", "O -0.500 0.478 3.131", "O -0.170 1.437 0.686", "O 1.520 -0.517 0.940", "Cl -0.055 -2.463 2.602", "O -1.636 -0.455 -2.162", "O 2.326 0.032 -1.609", "O 0.140 1.365 -1.816", "H -1.749 -1.775 0.795", "H -0.574 -0.230 3.791", "H -0.926 1.979 0.961", "H 1.820 -1.392 1.237", "H -0.010 1.477 -0.788", "H -1.696 -0.656 -1.193", "H -2.513 -0.130 -2.417", "H 3.132 0.571 -1.592", "H 2.136 -0.194 -0.664", "H 1.041 0.881 -1.865", "H -0.573 0.678 -2.082"], "saddle 2": ["O -1.840 -0.141 0.535", "Ge -0.565 1.041 1.027", "O 0.589 1.652 -0.216", "O -0.436 1.531 2.747", "O 0.670 -0.375 1.377", "Cl -2.051 2.869 0.570", "O -1.287 -2.242 -1.154", "O 2.114 0.146 -1.939", "O 1.238 -1.862 -0.441", "H -2.663 0.321 0.308", "H 0.233 2.446 -0.646", "H -1.012 2.292 2.928", "H 0.956 -1.140 0.492", "H 0.446 -0.885 2.171", "H -1.566 -1.474 -0.599", "H 0.343 -2.102 -0.823", "H 1.625 0.765 -1.345", "H 3.051 0.370 -1.830", "H -1.500 -1.990 -2.066", "H 1.653 -1.225 -1.094"], "intermediate 2": ["O 0.948 -0.505 -1.041", "Ge 0.306 1.171 -0.836", "O 0.878 2.153 0.548", "O -1.063 1.690 -1.868", "O -1.051 0.469 0.391", "Cl 1.918 2.073 -2.304", "O -0.149 -0.536 2.613", "O 1.915 -1.668 1.276", "O -2.607 -1.386 -0.636", "H 1.658 -0.518 -1.704", "H 1.646 2.689 0.293", "H -0.739 2.110 -2.681", "H -1.649 -0.235 -0.009", "H -0.707 0.110 1.278", "H 0.187 0.142 3.219", "H 0.655 -0.992 2.250", "H 1.603 -1.315 0.409", "H 1.854 -2.632 1.195", "H -3.424 -1.005 -0.998", "H -2.178 -1.814 -1.395"], "saddle 3": ["O 0.737 2.218 2.376", "Ge 0.435 2.017 0.637", "O -1.209 1.656 0.117", "O 1.711 1.124 -0.244", "O 0.348 -0.415 1.710", "Cl 0.646 4.089 -0.038", "O -1.974 -0.931 0.393", "O 1.427 -1.300 -1.564", "O -1.170 -2.074 -1.897", "H 0.686 1.334 2.783", "H -1.506 0.716 0.237", "H 2.268 1.711 -0.783", "H -1.505 -1.632 -2.692", "H 1.904 -1.947 -1.023", "H -2.862 -1.190 0.681", "H -1.795 -1.396 -0.469", "H 1.063 -0.937 1.315", "H 1.502 -0.451 -1.070", "H -0.222 -1.791 -1.822", "H -0.484 -0.800 1.351"], "the products' complex": ["O 2.052 -1.288 -0.209", "Ge 0.323 -0.970 -0.334", "O -0.082 0.746 -0.524", "O -0.231 -1.883 -1.725", "O -2.772 1.080 -1.037", "Cl -0.670 -1.678 1.482", "O 3.080 0.192 1.858", "O 1.112 2.115 1.430", "O -2.825 -1.403 -2.187", "H 2.470 -0.785 0.536", "H 0.317 1.303 0.210", "H -1.207 -1.745 -1.906", "H -2.908 -0.500 -1.785", "H 1.822 1.480 1.681", "H 3.073 -0.270 2.712", "H 3.992 0.504 1.748", "H -2.897 1.800 -1.673", "H 0.558 2.202 2.221", "H -3.402 -1.972 -1.655", "H -1.805 1.071 -0.843"], "saddle 4": ["O 1.263 -0.339 -0.898", "Ge 0.120 1.032 -0.690", "O 0.661 2.352 0.375", "O -0.958 1.383 -2.063", "O -1.073 0.297 0.453", "Cl 2.008 2.233 -2.434", "O -0.172 -0.819 2.472", "O 2.028 -1.487 1.449", "O -2.915 -1.288 -0.680", "H 1.982 -0.045 -1.488", "H 1.350 2.857 -0.091", "H -0.427 1.795 -2.768", "H -1.751 -0.286 0.011", "H -0.600 -0.314 1.629", "H -0.035 -0.168 3.182", "H 0.768 -1.138 2.137", "H 1.850 -1.130 0.540", "H 2.127 -2.447 1.343", "H -3.667 -0.766 -1.005", "H -2.561 -1.722 -1.473"], "intermediate 3": ["O -1.904 -1.011 -1.690", "Ge -0.194 -0.612 -1.332", "O 0.582 -1.371 0.111", "O -0.904 0.798 -0.169", "O 0.671 0.700 -2.191", "Cl 0.631 -2.283 -2.779", "O -2.384 -0.071 1.824", "O 2.454 0.198 1.413", "O 0.873 2.343 0.930", "H -1.959 -1.775 -2.286", "H 1.015 -2.205 -0.134", "H -1.482 0.462 0.583", "H 1.206 0.341 -2.917", "H -0.215 1.429 0.233", "H -3.333 -0.033 1.626", "H -2.205 -1.011 1.991", "H 1.807 -0.420 0.996", "H 1.550 1.652 1.155", "H 1.303 2.929 0.289", "H 2.488 -0.062 2.346"]}, "run_times": ["search by a learned potential (OrbMol-v2) plus a model of solvation, 2 runs (11 to 20 atoms): 124 to 1,420 s each on 16 vCPUs (AMD EPYC).", "convergence of saddles, with the descents to their ends, by B3LYP-D4 in C-PCM water, in PySCF, 7 runs (20 atoms): 321 to 420 s each on 8 vCPUs (AMD EPYC).", "relaxation of the lowest candidates by B3LYP-D4 in C-PCM water, in PySCF, 5 runs (20 atoms): 231 to 342 s each on 8 vCPUs (AMD EPYC, Intel Xeon).", "vibrations by B3LYP-D4 in C-PCM water, in PySCF, 9 runs (20 atoms): 360 to 501 s each on 16 vCPUs (AMD EPYC, Intel Xeon).", "def2-TZVPD single points in PySCF, in four functionals in SMD water, and in ωB97M-V also in C-PCM and a vacuum, 16 runs (2 to 20 atoms): 9 to 659 s each on 4 vCPUs (AMD EPYC, Intel Xeon).", "search by a learned potential (OrbMol-v2) plus a model of solvation, 4 runs (2 to 9 atoms): 9 to 198 s each on 4 vCPUs (AMD EPYC, Intel Xeon).", "relaxation of the lowest candidates by B3LYP-D4 in C-PCM water, in PySCF, 5 runs (2 to 11 atoms): 16 to 324 s each on 4 vCPUs (AMD EPYC, Intel Xeon).", "vibrations by B3LYP-D4 in C-PCM water, in PySCF, 5 runs (2 to 11 atoms): 7 to 170 s each on 4 vCPUs (AMD EPYC)."]}